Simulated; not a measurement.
{"formula": "V4C2PS", "space_group": "P-6m2", "property": "a calculation that gave no result", "of": {"calculation": "magnetocrystalline anisotropy", "settings": {"functional": "r2SCAN", "self-consistent": false}}, "method": {"name": "magnetocrystalline anisotropy, for the crystal as relaxed in r²SCAN", "program": "dft"}, "caution": "The crystal's structure or ground state is in some doubt; see the notes after the results.", "structure": {"cell": {"a": 3.092, "c": 10.736}, "sites": [["V", "2g", 0, 0, 0.3449], ["V", "2h", "1/3", "2/3", 0.1525], ["C", "2i", "2/3", "1/3", 0.2507], ["P", "1a", 0, 0, 0], ["S", "1d", "1/3", "2/3", 0.5]], "relaxed_in": "r²SCAN", "starting_structure": "a calculated one from the Open Quantum Materials Database"}, "ground_state": {"method": "r²SCAN", "program": "dft", "energy_above_hull_meV_per_atom": 65, "magnetic_order": "ferromagnetic", "kind_of_order_is_decided_in_this_method": false}, "notes_on_the_results": {"notes": ["The anisotropy is not settled, since its moments vanish in this functional.", "The remaining notes are on the crystal's structure and ground state.", "DFT often gives a metal weak moments that the real one lacks, so this one's may not be real."]}, "run_times": {"this_calculation": ["r²SCAN single point with force-theorem magnetic anisotropy, stopped by an error, 3 runs (8 atoms, 576 k-points, spin-polarised): 29 to 51 s each on 16 vCPUs (AMD EPYC), summing to 1.9 min."]}}